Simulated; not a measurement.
{"formula": "Ca2As3", "space_group": "P2/c", "property": "band gap under pressure", "method": {"name": "r²SCAN, from cells of slightly less and more volume with the shape and atoms relaxed, at 0 K", "program": "dft", "known_error": "In our tests of r²SCAN on nine mostly stiff crystals without moments, the gap's dE/d ln V was on average 1.0 eV from the measured one and its dE/dP 7 meV per GPa, though a soft crystal's error per GPa can be many times that."}, "caution": "Some of these results are doubtful; see the notes after them.", "values": {"gap_slope_with_pressure_meV_per_GPa": -34.4, "gap_slope_with_log_volume_eV": 1.57, "least_direct_gap_slope_with_log_volume_eV": 0.88, "hydrostatic_bulk_modulus_GPa": 45.7}, "structure": {"cell": {"a": 11.997, "b": 5.825, "c": 18.099, "beta": 130.49}, "sites": [["Ca", "2e", 0, 0.0362, 0.25], ["Ca", "2f", 0.5, 0.0951, 0.25], ["Ca", "4g", 0.1349, 0.2615, 0.5105], ["Ca", "4g", 0.2393, 0.4536, 0.2488], ["Ca", "4g", 0.3748, 0.2448, 0.0005], ["As", "4g", 0.0755, 0.4566, 0.8412], ["As", "4g", 0.1614, 0.0484, 0.6738], ["As", "4g", 0.188, 0.2226, 0.0796], ["As", "4g", 0.2834, 0.27, 0.4213], ["As", "4g", 0.3961, 0.0991, 0.8447], ["As", "4g", 0.4543, 0.3951, 0.6661]], "relaxed_in": "r²SCAN", "starting_structure": "a calculated one from the Materials Project"}, "ground_state": {"method": "r²SCAN", "program": "dft", "energy_above_hull_meV_per_atom": 7, "band_gap_eV": 0.42, "magnetic_order": "none"}, "notes_on_the_results": {"notes": ["With 2% less and more volume (steps of 0.02 in ln V), and the shape and atoms relaxed, the pressure changes by +0.96 and −0.87 GPa, which is a bulk modulus of 45.7 GPa. Each 1% of volume changes a by 0.34%, b by 0.29% and c by 0.31%, and the angles too.", "The r²SCAN gap changes by −31 meV when squeezed and by +32 meV when stretched, so dE/d ln V is 1.57 eV and dE/dP is −34.4 meV per GPa.", "The least direct gap changes by −17 meV when squeezed and by +18 meV when stretched, so its dE/d ln V is 0.88 eV and its dE/dP is −19.4 meV per GPa.", "A slope of under 1 eV in the volume is within the method's error, so even its sign is unsure.", "The remaining notes are on the crystal's structure and ground state.", "In r²SCAN, a gap as narrow as this crystal's is often half the real one, or less."]}, "run_times": {"this_property": ["r²SCAN relaxation in a fixed cell, 7 runs (40 atoms, 40 k-points): from 47 s (1 step) to 2.0 min (6 steps) on 16 vCPUs (AMD EPYC), summing to 10 min.", "r²SCAN single point with band energies, 3 runs (40 atoms, bands at 40 k-points): from 51 s to 70 s (both of those: 30 k-points) on 16 vCPUs (AMD EPYC), summing to 2.9 min.", "Together these used 3.5 vCPU-hours."]}}